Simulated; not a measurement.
{"formula": "LiCoO2", "space_group": "R-3m", "property": "a first look at the phonon spectrum and its stability", "method": {"name": "harmonic phonons in a learned potential, starting from the crystal as relaxed in r²SCAN+U (U = 2.3 eV on Co)", "program": "the learned potential PET-OMat", "settings": {"potential": "PET-OMat"}, "run_in": "PET-OMat", "by_quantity": ["standard entropy: PET-OMat, harmonic, on a structure that the potential relaxed and DFT didn't, at 298 K", "heat capacity: PET-OMat, harmonic, at constant volume, on a structure that the potential relaxed and DFT didn't, at 298 K", "highest phonon at Γ without LO–TO splitting: PET-OMat, harmonic, on a structure that the potential relaxed and DFT didn't"], "in_general": "The potential, and not DFT, relaxes the crystal. Force constants come from moving each atom in a supercell. A potential has no electric fields or spins, so the LO–TO splitting is missing. In PET-MAD, 14 of 217 non-magnetic crystals known at room temperature have imaginary modes, and nine in ten of the stable ones' entropies lie within 8% of measured ones (CRC Handbook; Robie and Hemingway, 1995). The potential gives the forces, and no DFT is run. Our own scripts relax the crystal, and find the force constants and frequencies at the calculated wavevectors. phonopy interpolates, and the scripts sum over its modes."}, "notes": ["Dispersion: every mode's frequency in cm⁻¹ along three lines from Γ, in the reciprocal axes of the conventional cell, up to the wave that doubles the primitive cell. A point with * is interpolated."], "values": {"has_no_imaginary_phonon_by_a_learned_potential": true, "lowest_optical_phonon_at_Γ_(negative_if_imaginary)_by_a_learned_potential_in_cm⁻¹": 211, "highest_phonon_at_Γ_without_the_LO_shift_by_a_learned_potential_in_cm⁻¹": 566, "lowest_phonon_among_the_waves_that_double_the_cell_(negative_if_imaginary)_by_a_learned_potential_in_cm⁻¹": 71, "most_imaginary_phonon_(negative_or_0_if_there_is_none)_by_a_learned_potential_in_cm⁻¹": 0, "top_of_the_phonon_spectrum_by_a_learned_potential_in_cm⁻¹": 650, "mean_phonon_frequency_by_a_learned_potential_in_cm⁻¹": 397, "ratio_of_the_lowest_phonon_gap's_upper_edge_to_its_lower_(1_if_there_is_no_gap)_by_a_learned_potential": 1, "zero-point_energy_by_a_learned_potential_in_meV_per_atom": 73.9, "vibrational_entropy_at_298_K_by_a_learned_potential_in_J/(K·mol_of_atoms)": 14.3, "harmonic_heat_capacity_at_298_K_by_a_learned_potential_in_J/(K·mol_of_atoms)": 18.3}, "structure": {"cell": {"a": 2.807, "c": 14.002}, "sites": [["Li", "3a", 0, 0, 0], ["Co", "3b", 0, 0, 0.5], ["O", "6c", 0, 0, 0.2398]], "relaxed_in": "r²SCAN+U (U = 2.3 eV on Co)", "starting_structure": "a measured one from the Crystallography Open Database"}, "notes_on_the_results": {"notes": ["Harmonic phonons in the learned potential PET-OMat, which learned PBE, from moving each atom in a supercell at least 11 Å across. The potential itself relaxed the crystal, to 8.13 Å³ per atom, and every value here is for that structure, which DFT didn't relax. The potential has no electric fields, so a polar insulator's LO–TO splitting is missing, and the top of its spectrum may be too low. PET-OMat learned the oxides and fluorides of Co with a Hubbard U.", "Stability: no mode is imaginary at the wavevectors that were calculated, and the interpolation finds none between them, though it can miss a weak instability to a uniform strain.", "At Γ the optical modes are at 211 (×2), 349, 468 (×2), 530 (×2), 563 and 566 cm⁻¹. The whole spectrum's top is 650 cm⁻¹.", "On the zone's boundary, where a wave doubles the cell, the lowest mode at each point is 71 cm⁻¹ at q = (0, 0, 3/2), 251 cm⁻¹ at q = (0, 1/2, 1) and 254 cm⁻¹ at q = (1/2, 0, 1/2). The softest has 66% of its kinetic energy on Co and 34% on O, and moves the atoms mostly perpendicular to c. Here q is in the reciprocal axes of the conventional cell.", "The spectrum has no gap wider than 6 cm⁻¹.", "The mean frequency is 397 cm⁻¹. By element it is 316 for Li, 333 for Co and 471 for O. At 298 K the root-mean-square displacement along one axis, averaged over all directions, is 0.119 Å for Li, 0.054 Å for Co and 0.068 Å for O.", "The zero-point energy is 73.9 meV per atom, and the vibrational free energy, with it, is 57 meV per atom at 298 K, −12 at 600 K and −159 at 1000 K. At 298 K the entropy is 14.3 and the heat capacity at constant volume 18.3 J/(K·mol of atoms), which is 73% of 3R. These leave out anharmonicity, thermal expansion and any part of the electrons or spins.", "Along (ζ, 0, 0), ζ = 0: 0 (×3), 211 (×2), 349, 468 (×2), 530 (×2), 563, 566; ζ = 3/8*: 225, 237, 252, 325, 354, 380, 455, 473, 500, 501, 537, 621; ζ = 3/4: 155, 177, 232, 254, 322, 351, 475, 478, 509, 516, 559, 611; ζ = 9/8*: 98, 126, 152, 205, 252, 394, 470, 476, 523, 526, 584, 602; ζ = 3/2: 251, 253, 278, 302, 382, 413, 416, 452, 507, 511, 551, 569.", "Along (ζ, ζ, 0), ζ = 0: as above; ζ = 1/6*: 160, 204, 259, 290, 331, 335, 476, 490, 490, 522, 545, 628; ζ = 1/4: 238, 292, 310, 320, 358, 375, 446, 467, 506, 513, 516, 586; ζ = 1/3*: 260, 307, 342, 347, 367, 367, 447, 462, 468, 511, 524, 569; ζ = 1/2: 251, 253, 278, 302, 382, 413, 416, 452, 507, 511, 551, 569.", "Along (0, 0, ζ), ζ = 0: as above; ζ = 3/8*: 26 (×2), 61, 209 (×2), 367, 468 (×2), 530 (×2), 547, 587; ζ = 3/4*: 48 (×2), 110, 206 (×2), 401, 469 (×2), 530 (×2), 543, 607; ζ = 9/8*: 64 (×2), 142, 202 (×2), 425, 469 (×2), 531 (×2), 557, 616; ζ = 3/2: 71 (×2), 153, 200 (×2), 431, 469 (×2), 531 (×2), 568, 618."]}, "run_times": {"this_calculation": ["The learned potential PET-OMat, relaxation, and finite-displacement phonons in a supercell (128 atoms, 24 displacements): 14 s on 4 vCPUs (AMD EPYC).", "phonopy, phonon spectrum and thermal properties from given force constants (4 atoms): 2 s on 4 vCPUs (AMD EPYC).", "phonopy, phonon dispersion from given force constants (4 atoms): 2 s on 4 vCPUs (AMD EPYC).", "Together these used 72 vCPU-seconds."]}}